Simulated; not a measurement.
{"formula": "WOBr4", "space_group": "I4", "property": "orbital make-up of the electronic states", "method": {"name": "r²SCAN+rVV10, with Löwdin's projections of the states", "program": "our DFT code", "known_error": "In our tests on 61 crystals, our DFT code and VASP agreed within 0.05 eV on a centre and 1 point on a share nine times in ten, but another choice of orbitals often changes a share by 10 to 60% of itself, and typically moves a centre by 0.1 eV, or by 0.3 for an early metal's d and 0.7 for a metal's p."}, "notes": ["Our DFT code projects the states on free atoms' orbitals, made orthogonal by Löwdin's method, and our own script averages over energy, so counts and shares are approximate.", "A shell's centre is the mean energy of the middle 80% of its filled states, over all its element's atoms, and its marks are the means around their 10% and 90% points. Its count includes its share of the bonds, so a formally empty shell has one too.", "What a shell has below the lowest energy that is counted, as in the 2s bands of N, O and F, is left out, so its count can be short.", "Energies are from the valence-band top, and states are counted down to −12 eV. A shell may have gaps between its marks, so its centre is a mean and needn't be a level. Weight in a distant band can pull a mark far out, and the centre too.", "The shares of the highest filled and the lowest empty state are means over any states that are degenerate with them. Those within 0.3 eV can differ, since a flatter band nearby can outweigh that state.", "The rest of the states lies in shells that aren't named, such as most elements' outer s, or in no orbital, as between the atoms. Most metals' empty p shells aren't projected on, so their neighbours' counts and shares take in part of that weight.", "These states are calculated without spin–orbit coupling, which would split Br 4p and W 5d.", "The remaining notes are on the crystal's structure and ground state.", "The gap of a halide in r²SCAN+rVV10 is typically 25 to 35% too narrow, by our tests.", "With spin–orbit coupling a gap in r²SCAN+rVV10 is usually too narrow, so it needn't be nearer the real one than the gap without."], "structure": {"cell": {"a": 9.03, "c": 3.85}, "sites": [["W", "2a", 0, 0, 0], ["O", "2a", 0, 0, 0.4557], ["Br", "8c", 0.0715, 0.7388, 0.9377]], "relaxed_in": "r²SCAN+rVV10", "starting_structure": "a calculated one from the Materials Project"}, "values": {"filled_shells": {"W 5d": {"electrons_per_atom": 3.7, "centre_eV": -3.85, "lower_mark_eV": -5.8, "upper_mark_eV": -1.6}, "O 2p": {"electrons_per_atom": 4.7, "centre_eV": -4.51, "lower_mark_eV": -6.8, "upper_mark_eV": -1.6}, "Br 4p": {"electrons_per_atom": 5.2, "centre_eV": -1.6, "lower_mark_eV": -3.9, "upper_mark_eV": -0.2}}, "shares_within_0.3_eV_of_the_valence_band_top_percent": {"Br 4p": 98, "W 5d": 1, "O 2p": 1, "the rest": 1}, "shares_within_0.3_eV_of_the_conduction_band_bottom_percent": {"W 5d": 62, "Br 4p": 36, "O 2p": 1, "the rest": 2}, "shares_of_the_highest_filled_state_percent": {"Br 4p": 98, "W 5d": 1, "the rest": 1}, "shares_of_the_lowest_empty_state_percent": {"W 5d": 68, "Br 4p": 30, "the rest": 2}}, "ground_state": {"method": "r²SCAN+rVV10", "program": "our DFT code", "energy_above_hull_meV_per_atom": 0, "magnetic_order": "none"}, "run_times": {"this_property": ["Our DFT code, r²SCAN+rVV10 single point with density of states (6 atoms, 7×7×7 k-mesh, 16×16×16 k-mesh for the density of states): 28 s on 16 vCPUs (AMD EPYC)."]}}